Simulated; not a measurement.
{"formula": "Li3AuSe2", "space_group": "Ibam", "property": "Mössbauer parameters", "of": {"nucleus": "197Au"}, "method": {"name": "r²SCAN", "program": "dft", "known_error": "Those of linear gold(I) were 11 to 38% too small, and those of square-planar gold(III) up to 1.9 mm/s off, most of all where the measured one is near zero."}, "notes": ["Spin–orbit coupling is left out, which can move the gradients at and beside Au. In our tests it moved some heavy elements' by next to nothing, and Bi's in Bi₂Se₃ by over half.", "The remaining notes are on the crystal's structure and ground state.", "The gap in r²SCAN is typically 20 to 30% too narrow, by our tests.", "With spin–orbit coupling a gap in r²SCAN is usually too narrow, so it needn't be nearer the real one than the gap without."], "caution": "The crystal's structure or ground state is in some doubt; see the notes after the results.", "structure": {"cell": {"a": 6.087, "b": 11.684, "c": 6.59}, "sites": [["Li", "4a", 0, 0, 0.25], ["Li", "8g", 0, 0.2786, 0.25], ["Au", "4d", 0.5, 0, 0], ["Se", "8j", 0.2046, 0.141, 0]], "relaxed_in": "r²SCAN", "starting_structure": "a calculated one, made by putting other elements into a structure from the Materials Project or the Crystallography Open Database and relaxing it with the learned potential PET-OMat"}, "values": {"sites": {"Au": {"isomer_shift_mm_per_s": null, "quadrupole_splitting_mm_per_s": -4.86, "Vzz_1e21_V_per_m2": -45.1, "asymmetry": 0.31, "Vzz_axis": "towards a neighbouring Se"}}}, "ground_state": {"method": "r²SCAN", "program": "dft", "energy_above_hull_meV_per_atom": 2, "magnetic_order": "none"}, "notes_on_the_results": {"notes": ["The parameters are for atoms at rest. Velocities are for the γ ray of 77.3 keV. The splitting has the sign of eQVzz, for the ground level's tabulated quadrupole moment Q of +547 mb (Stone, IAEA, INDC(NDS)-0833, 2021).", "At Au the isomer shift comes out as +2.05 mm/s.", "By Löwdin's projections in the DFT code, Au's d orbitals hold 9.75 electrons, and dxy + dx²−y² − (dxz + dyz)/2 − dz² is +0.20, with z along the axis of Vzz. These counts move charge from anions to cations, so they compare only between sites with like neighbours, and to about 0.03 electron. A positive imbalance makes Vzz more positive, but uneven p orbitals, which aren't counted, often outweigh it.", "The isomer shift is against a source in Pt, from the density at the nucleus by a straight line that is fitted to the measured shifts of 12 sites. It misses those by nearly a fifth of their range, so the shift isn't given as a value.", "The remaining notes are on the crystal's structure and ground state.", "Learned potentials relaxed some other structures of this formula and put them higher, and DFT didn't calculate them, so one may still be lower."]}, "run_times": {"this_property": ["r²SCAN single point with electric field gradients (12 atoms, 180 k-points): 34 s on 4 vCPUs (Intel Xeon).", "r²SCAN single point (12 atoms, 180 k-points): 23 s on 4 vCPUs (Intel Xeon).", "Together these used 3.8 vCPU-minutes."]}}